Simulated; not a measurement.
{"formula": "CaNb2O6", "space_group": "Pbcn", "property": "relaxed structure and formation energy", "method": {"name": "r²SCAN", "program": "dft", "known_error": "On oxides and halides in our tests, it missed measured formation enthalpies by 0.07 eV per atom and volumes by 1% on average. Its competing phases and elements may have used one too. Put on one zero, their energies agreed within 0.13 meV per atom in nine of ten, but about one magnetic run in fifty ended in another state."}, "notes": ["A learned potential took the relaxation's first steps, and DFT finished it. No distortion of lower symmetry was looked for, except any that an order of spins or orbitals brings, so the crystal may be unstable against one.", "The hull is built from a list of measured and predicted phases of these elements, in the same method. Most of those were relaxed by a learned potential and then loosely by DFT, which in a few left the potential's cell as it was.", "In our tests the cohesive energies of 22 transition metals missed by 0.4 eV per atom on average, and a compound carries its elements' errors in proportion.", "A label such as O1 counts that element's sites, in the structure's order.", "The formation energy is relative to fcc Ca, bcc Nb and O₂ molecules.", "In a wide-gap oxide of Ti, V, Nb, Ta, Mo or W, the gap in r²SCAN is typically 0 to 15% below the measured edge of absorption, by our tests."], "values": {"formation_energy_eV_per_atom": -3.127, "energy_above_hull_meV_per_atom": 0, "cohesive_energy_eV_per_atom": 6.68, "band_gap_eV": 4.23, "gap_is_direct": false, "least_direct_gap_eV": 4.31, "density_g_per_cm3": 4.72, "volume_Å3_per_atom": 12.57, "magnetic_order": "none", "dimensions_of_bonding": 3, "is_polar": false, "nearest_neighbours_Å": {"Nb–O": 1.78, "Ca–O": 2.35}, "neighbours": {"Ca": "8 O (4 at 2.35, 2 at 2.42 and 2 at 2.80 Å)", "Nb": "6 O (5 at 1.78 to 2.08 and 1 at 2.40 Å) [NbO₆ octahedron, uneven bonds, angles 71 to 104°]", "O1": "1 Nb at 1.78 Å and 2 Ca at 2.35 and 2.42 Å", "O2": "2 Nb at 1.93 and 2.08 Å (115° apart) and 2 Ca at 2.35 and 2.80 Å", "O3": "3 Nb (1 at 1.94, 1 at 2.07 and 1 at 2.40 Å, the nearest two 136° apart)"}, "shortest_distances_of_other_pairs_Å": {"Nb–Nb": 3.38, "Ca–Nb": 3.46, "Ca–Ca": 3.66}, "lowest_mixture_of_other_formulas": [{"formula": "CaNb4O11", "space_group": "P6_322", "share_of_atoms": 0.593, "formation_energy_eV_per_atom": -3.021, "structure_is_by_analogy": true}, {"formula": "Ca2Nb2O7", "space_group": "P2_1", "share_of_atoms": 0.407, "formation_energy_eV_per_atom": -3.2, "structure_is_from": "the Materials Project"}], "energy_above_that_mixture_meV_per_atom": -34}, "measured": ["Measured at an unlisted temperature: a = 14.926 Å, b = 5.752 Å and c = 5.204 Å (Cummings and Simonsen, American Mineralogist 55, 90, 1970; COD 9000191). The relaxed volume is 1.3% larger. In the measured cell, the relaxed fractional coordinates put every atom within 0.04 Å of its measured place.", "The measured enthalpy of formation is −3.068 eV per atom, at 298 K, from Gibbs energies and heat capacities, taken here to be of the form with space group Pbcn (assessed by Leitner et al., Journal of Thermal Analysis and Calorimetry, 2009).", "The measured melting point is 1833 K, by cone fusion (Rowland et al., Mines Branch Research Report R 48, 1959).", "The measured standard entropy is 18.59 J/(K·mol of atoms), at 298.15 K, from low-temperature heat capacities (Leitner et al., Journal of Thermal Analysis and Calorimetry, 2009).", "The measured highest Raman-active phonon that isn't an LO mode is 904 cm⁻¹, at room temperature, by Raman scattering, on a nanopowder (Mathai et al., Advances in Condensed Matter Physics, 2014).", "The measured static permittivity is 18.1, by microwave resonance, on a polycrystal (Chen et al., Journal of Materials Science Materials in Electronics, 2013).", "The measured refractive index is 2.07, for visible light polarised along a, from the other indices and optic angle, on a single crystal (Rowland et al., Mines Branch Research Report R 48, 1959). In this crystal's measurements the axes have been renamed where needed, so that they should be the calculated cell's. The papers may name them otherwise.", "The measured refractive index is 2.1, for visible light polarised along b, by the immersion method, on a single crystal (Rowland et al., Mines Branch Research Report R 48, 1959). In this crystal's measurements the axes have been renamed where needed, so that they should be the calculated cell's. The papers may name them otherwise.", "The measured refractive index is 2.19, for visible light polarised along c, by the immersion method, on a single crystal (Rowland et al., Mines Branch Research Report R 48, 1959). In this crystal's measurements the axes have been renamed where needed, so that they should be the calculated cell's. The papers may name them otherwise.", "A measured enthalpy of formation is usually for about 298 K, and from the elements in their standard states. It includes zero-point motion and the heat that the compound and its elements take up from 0 K, which a calculated formation energy leaves out.", "Measured: density 4.7 g/cm³ (orthorhombic, single crystal, directly measured, not X-ray, direct density measurement).", "Measured: density 4.76 g/cm³ (from XRD lattice parameters).", "Measured: density 4.72 g/cm³.", "Measured: formation enthalpy -2664 kJ/mol, or -3.068 eV/atom (powder, 298.15 K).", "Measured: formation enthalpy -2675.2 kJ/mol, or -3.0807 eV/atom (298 K).", "Measured: volume 12.41 Å³/atom (diffraction)."], "structure": {"cell": {"a": 15.001, "b": 5.783, "c": 5.218}, "sites": [["Ca", "4c", 0, 0.2224, 0.25], ["Nb", "8d", 0.1651, 0.3137, 0.7008], ["O", "8d", 0.0883, 0.0985, 0.5953], ["O", "8d", 0.0997, 0.4305, 0.9913], ["O", "8d", 0.243, 0.3599, 0.3766]], "relaxed_in": "r²SCAN", "before_relaxation": {"source": "a measured one from the Crystallography Open Database", "space_group": "Pbcn", "cell": {"a": 14.926, "b": 5.752, "c": 5.204}, "sites": [["Ca", "4c", 0, 0.2244, 0.25], ["Nb", "8d", 0.1653, 0.3166, 0.7013], ["O", "8d", 0.0893, 0.0997, 0.596], ["O", "8d", 0.1003, 0.428, 0.9944], ["O", "8d", 0.2424, 0.3649, 0.3734]]}}, "notes_on_the_results": {"notes": ["Through its 8 O, Ca shares edges with 4 Ca and 4 Nb, and corners with 4 Nb. Through its 6 O, Nb shares edges with 2 Ca and 2 Nb, and corners with 2 Ca and 4 Nb (Nb–O–Nb 125 to 136°).", "Another structure of this formula, one from our own calculations in space group C2/m, lies 16 meV per atom above the crystal.", "The relaxed crystal is itself among the listed phases, one from the Materials Project, and the Materials Project or the COD lists a sample in its space group.", "No moments survive from a start with parallel spins.", "The band gap is indirect, from a point near k = (0, 0, 0.32) to Γ. The least direct gap lies at Γ. Here k is in the reciprocal axes of the conventional cell."]}, "run_times": {"relaxation_and_ground_state": ["r²SCAN single point, 2 runs (36 atoms): 8 s (24 k-points, spin-polarised) and 9 s (100 k-points) on 16 vCPUs (AMD EPYC).", "r²SCAN relaxation (36 atoms, 24 k-points, 6 steps): 15 s on 16 vCPUs (AMD EPYC).", "r²SCAN single point with band energies, 2 runs (36 atoms, 24 k-points): 12 s (bands at 11 k-points) and 25 s (bands at 48 k-points) on 16 vCPUs (AMD EPYC).", "Together these used 18 vCPU-minutes."]}}